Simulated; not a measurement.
{"formula": "Al2SiO5", "space_group": "Pnnm", "property": "point defect", "of": {"defect": "O vacancy", "site": ["O", "4g", 0.0773, 0.1371, 0]}, "method": {"name": "r²SCAN supercell at one k-point, searched from several starting structures in PBEsol, corrected for its size, and set against HSE06's band edges", "program": "VASP 6.6.1, with our DFT code for the band edges and the permittivity, and pydefect 0.10.1 for the correction", "known_error": "Seven anion vacancies' levels were 0.6 eV from measured ones on average; formation energies were 0.5 eV off for Schottky and Frenkel pairs, nearly all in halides, and a like calculation of neutral oxygen vacancies was 0.8 eV off."}, "notes": ["The remaining notes are on the crystal's structure and ground state.", "The gap in r²SCAN is typically 20 to 30% too narrow, by our tests."], "caution": "Some of these results are doubtful; see the notes after them.", "values": {"host_band_gap_eV": 6.83, "stable_charges": [2, 0], "further_charges_may_be_stable": true, "transition_levels": [{"charges": "+2/0", "above_valence_band_eV": 3.39, "below_conduction_band_eV": 3.43}], "formation_energy_with_fermi_level_at_valence_band_top_eV": {"+2": -5.2, "+1": -1.71, "0": 1.58}, "formation_energy_with_fermi_level_in_mid_gap_eV": 1.58, "growth_for_these_energies": {"favours_the_defect": "most", "chemical_potentials_from_elements_at_0_K_eV": {"O": -4.55}, "in_equilibrium_with": ["elemental Si", "solid Al₂O₃ from the Materials Project"]}, "opposite_growth": {"chemical_potentials_from_elements_at_0_K_eV": {"O": -1.1}, "in_equilibrium_with": ["O₂ gas at 1000 K and 1 bar"], "adds_to_formation_energy_eV": 3.45}, "capture_of_a_carrier": {"charge_before": 1, "captures": "hole", "zero_phonon_line_eV": 3.49, "relaxation_energy_eV": 2.48, "mean_phonon_energy_meV": 54, "huang_rhys_factor": 45.7, "classical_barrier_to_nonradiative_capture_eV": 0.1, "emission_peak_if_radiative_eV": 1.02, "emission_width_at_300_K_eV": 0.98}}, "structure": {"cell": {"a": 7.791, "b": 7.897, "c": 5.558}, "sites": [["Al", "4e", 0, 0, 0.2418], ["Al", "4g", 0.1297, 0.3612, 0], ["Si", "4g", 0.2462, 0.7484, 0], ["O", "4g", 0.0773, 0.1371, 0], ["O", "4g", 0.1029, 0.5999, 0], ["O", "4g", 0.4247, 0.6376, 0], ["O", "8h", 0.2298, 0.8666, 0.2396]], "relaxed_in": "r²SCAN", "starting_structure": "a measured one from the Crystallography Open Database"}, "ground_state": {"method": "r²SCAN", "program": "our DFT code", "energy_above_hull_meV_per_atom": 0, "magnetic_order": "none"}, "notes_on_the_results": {"notes": ["Charges from +2 to 0 were calculated, in a supercell of 64 atoms whose images lie 9.6 Å apart. There, at one mean-value k-point, away from Γ, VASP relaxed ten defect structures with PBEsol, and then, with r²SCAN, the best at each charge that the defect held. A relaxation stops, often at its first step in the second functional, once it is predicted to gain under 4 meV more in the first or 8 meV in the second, and that gain is counted. One that runs out of steps may have up to 50 meV left. The size correction (after Kumagai and Oba) uses a static permittivity of 5.4 to 8.6 by axis. Of three sites it is on the one that is lowest at a charge of +2, by 0.94 and 1.11 eV in PBEsol. Its other charges were started only there, and on another site its levels may differ. Of the four sites that O has, only three were calculated.", "Aligned by the mean electrostatic potential, HSE06's valence-band top lies 0.91 eV below r²SCAN's, and its conduction-band bottom 0.24 eV above r²SCAN's, whose gap is 5.68 eV with the supercell's settings. Unless it is said below, a deep level stays put while those edges move, so its depth changes by that edge's shift.", "The level (+2/0) takes more than one electron at once, but there the charge +1 lies 0.10 eV higher, so near that a negative U isn't shown.", "At a charge of +2, one O atom nearby moves 1.6 Å, to lie between two empty sites, and then has 1 Si at 1.75 Å and 1 Al at 1.78 Å. At a charge of 0, one O atom nearby moves 2.5 Å, into the empty site (so that the vacancy is then on that atom's site), and then has 3 Al at 1.79 to 1.84 Å.", "At a charge of +1 the defect can capture a hole from the valence-band top, which frees 3.49 eV. The atoms then move, by 4.1 amu^½ Å in mass-weighted distance, and give 2.48 eV to phonons, so the emission peaks at 1.02 eV. Of that relaxation, 0.43 eV is the correction for the cell's size, mostly for the ions' polarisation beyond it. The motion and its forces are only those within the cell. By the forces that set off that motion, the phonons' mean energy is 54 meV, and so the Huang–Rhys factor is 46. That makes the band 0.86 eV wide at half its height in the cold, and 0.98 eV at 300 K. The two states' parabolas cross 0.10 eV up, which is the classical barrier to capture without light. Any error in HSE06's gap passes into these energies. This capture is at the level (+2/+1), 3.49 eV above the valence-band top and 3.33 eV below the conduction-band bottom. That isn't among the levels above, since the state at a charge of +1 misses being stable by 0.10 eV where it comes nearest. In that state, with one unpaired electron and 41% of the atoms' spin on one Si, one O atom nearby moves 2.3 Å, into the empty site (so that the vacancy is then on that atom's site), and then has 3 Al at 1.76 to 1.89 Å. Stiff modes rule the phonons' mean energy, so the Huang–Rhys factor is a lower bound. The hole is taken from its band's edge, though by this method it first traps itself in this crystal, by 1.17 eV, which would lower the zero-phonon line by as much. In our tests in GaN, this method's emission peaks were 0.15 to 0.9 eV too low.", "No run was made at a negative charge, since the search stops where PBEsol shows no level of the defect's own for more electrons, so such a state isn't ruled out.", "O₂ is taken as no richer than at 1000 K and 1 bar, and all else is at 0 K. With the Fermi level less than 2.60 eV above the valence-band top its energy is below zero, so it would form until it had pushed the Fermi level back.", "At a charge of 0 the vacancy has moved from the site that is named to a neighbouring one, which may be of another kind. Only the nearest neighbours are listed, so longer bonds may be left out. HSE06 often makes so wide a gap too narrow, by a few tenths of an eV or, in the widest, by over 2 eV, so levels may lie further from one edge or both than is given, and one just inside the true gap may be missed. The edges' error also passes into the formation energies of charged states, and of those with a shallow or localised carrier.", "Another form of this crystal is 2 meV per atom lower, so this one may be unstable to a distortion that this supercell can't hold."]}, "run_times": {"this_property": ["Our DFT code, r²SCAN single point (32 atoms, 24 k-points): 11 s on 4 vCPUs (AMD EPYC).", "Our DFT code, HSE06 single point (32 atoms, 16 k-points): 43 s on 16 vCPUs (AMD EPYC).", "Our DFT code, r²SCAN single point with band energies (32 atoms, 54 k-points, bands at 4 k-points): 16 s on 4 vCPUs (AMD EPYC).", "Our DFT code, r²SCAN DFPT Γ-point phonons, permittivity and Born charges with their ground state (32 atoms, 24 k-points, further k-points of its own for the field's response): 50 s on 16 vCPUs (AMD EPYC).", "pydefect, finite-size charge corrections, 11 runs: 2 to 3 s each on 4 vCPUs, summing to 26 s.", "Its runs, timed or not, include those on the perfect crystal, and any on an element, but not those behind its hull of competing phases."]}}